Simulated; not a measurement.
{"formula": "Sr3FeSbO7", "space_group": "I4mm", "property": "dielectric response", "method": {"name": "r²SCAN+U (U = 2.5 eV on Fe) finite displacements for the vibrations and the Born charges, by forces and Berry phases, and HSE06 perturbation theory for the electronic permittivity, at 0 K, in its magnetic order and averaged over that order's domains", "program": "dft", "known_error": "In our tests of this method on magnetic insulators in which HSE06 gave a value, most of them with a U, the electronic permittivity was typically 5% from the measured one (12 crystals, whose mean errors reached 10%), and the static one typically 7% (15, many measured at room temperature, whose mean errors reached 21%)."}, "notes": ["Perturbation theory here doesn't take r²SCAN with spin, so the electronic permittivity is HSE06's, on the same structure.", "The indices and the reflectance, at normal incidence, hold well below the gap and above the vibrations, and the polarisability is by Clausius and Mossotti's relation. A single permittivity is a mean over directions, and the single index and the reflectance follow from the mean electronic permittivity. The principal indices are listed lowest first, and the birefringence is their spread.", "Tensors have x along a and y in the plane of a and b, and a Born tensor is that of the atom at its site's listed position, with a row for each direction of the field. An element's sites are numbered in the structure's order.", "The listed frequencies are harmonic, at Γ and transverse, with each degenerate set given once. Stability away from Γ wasn't calculated.", "The static permittivity is for a cell that keeps its shape, so it leaves out any part from a piezoelectric strain.", "The values leave out spin–orbit coupling.", "The remaining notes are on the crystal's structure and ground state.", "In our tests on oxides, the gap in r²SCAN with a U missed measured ones by 0.5 eV on average, and was about as often too wide as too narrow.", "r²SCAN+U can choose the wrong magnetic order, or give one to a crystal that really has none."], "values": {"static_permittivity": 18.7, "electronic_permittivity": 3.91, "ionic_permittivity": 14.8, "refractive_index": 1.98, "principal_refractive_indices": [1.944, 1.993, 1.993], "birefringence": 0.049, "reflectance_below_the_gap": 0.108, "electronic_polarisability_Å3_per_formula_unit": 19.3, "static_permittivity_tensor": [[20.9, 0, 0], [0, 20.9, 0], [0, 0, 14.3]], "electronic_permittivity_tensor": [[3.97, 0, 0], [0, 3.97, 0], [0, 0, 3.78]], "born_charges_e": [{"site": "Sr1", "mean": 2.41, "tensor": [[2.42, 0, 0], [0, 2.42, 0], [0, 0, 2.38]]}, {"site": "Sr2", "mean": 2.52, "tensor": [[2.51, 0, 0], [0, 2.51, 0], [0, 0, 2.52]]}, {"site": "Sr3", "mean": 2.5, "tensor": [[2.31, 0, 0], [0, 2.31, 0], [0, 0, 2.88]]}, {"site": "Fe", "mean": 3.75, "tensor": [[4.16, 0, 0], [0, 4.16, 0], [0, 0, 2.93]]}, {"site": "Sb", "mean": 4.9, "tensor": [[5.3, 0, 0], [0, 5.3, 0], [0, 0, 4.11]]}, {"site": "O1", "mean": -2.27, "tensor": [[-1.86, 0, 0], [0, -1.86, 0], [0, 0, -3.1]]}, {"site": "O2", "mean": -2.01, "tensor": [[-1.73, 0, 0], [0, -1.73, 0], [0, 0, -2.57]]}, {"site": "O3", "mean": -2.15, "tensor": [[-1.91, 0, 0], [0, -1.91, 0], [0, 0, -2.62]]}, {"site": "O4", "mean": -2.51, "tensor": [[-3.73, 0, 0], [0, -2.13, 0], [0, 0, -1.67]]}, {"site": "O5", "mean": -2.31, "tensor": [[-3.73, 0, 0], [0, -1.6, 0], [0, 0, -1.6]]}], "infrared_active_frequencies_cm-1": [69, 97, 112, 131, 152, 168, 189, 210, 227, 234, 266, 285, 296, 342, 436, 551, 578, 603, 720, 743], "permittivity_that_each_adds": [1.0, 0.34, 1.84, 1.96, 2.99, 0.02, 0.0, 0.38, 0.06, 0.01, 1.61, 0.93, 1.82, 0.91, 0.08, 0.34, 0.25, 0.01, 0.03, 0.26], "other_optical_frequencies_cm-1": [252, 271], "highest_polar_longitudinal_frequency_cm-1": 803}, "structure": {"cell": {"a": 3.942, "c": 21.156}, "sites": [["Sr", "2a", 0, 0, 0], ["Sr", "2a", 0, 0, 0.1647], ["Sr", "2a", 0, 0, 0.3718], ["Fe", "2a", 0, 0, 0.5752], ["Sb", "2a", 0, 0, 0.7806], ["O", "2a", 0, 0, 0.4826], ["O", "2a", 0, 0, 0.6905], ["O", "2a", 0, 0, 0.8748], ["O", "4b", 0, 0.5, 0.085], ["O", "4b", 0, 0.5, 0.2858]], "relaxed_in": "r²SCAN+U (U = 2.5 eV on Fe)", "starting_structure": "a calculated one, made by putting other elements into a structure from the Materials Project or the Crystallography Open Database and relaxing it with the learned potential PET-OMat"}, "ground_state": {"method": "r²SCAN+U", "program": "dft", "energy_above_hull_meV_per_atom": 36, "magnetic_order": "antiferromagnetic"}, "notes_on_the_results": {"notes": ["Of the 14.8 that the ions add to the mean permittivity, 2.99 comes from the vibration at 152 cm⁻¹ (kinetic energy 51% O, 25% Sr and 22% Fe), 1.96 from that at 131 cm⁻¹ (64% Sr, 22% Sb and 14% O) and 1.84 from that at 112 cm⁻¹ (37% Sr, 32% Sb and 25% O). The lowest vibration that adds 0.1 or more is at 69 cm⁻¹ (58% Sr, 19% Sb and 16% O), and adds 1.00. The polar vibrations' mean frequency, weighted by what each adds and taken over inverse squares, is 145 cm⁻¹.", "The lowest optical vibration's kinetic energy is 58% Sr, 19% Sb and 16% O, and the highest one's 95% O.", "For comparison, the crystal was relaxed again and calculated wholly in PBEsol, with a U of 3.5 eV on Fe. Its volume there is 0.7% smaller. Its gap on the k-mesh is then 1.07 eV. That gives a mean electronic permittivity of 4.74 and a static one of 22.5, with the lowest vibration at 63 cm⁻¹. That relaxation, and any run in PBEsol with phonons or Berry phases, count in this record's times, but not in its values."]}, "run_times": {"this_property": ["r²SCAN+U finite-difference Γ-point phonons with their ground state (24 atoms, 48 k-points, spin-polarised): 4.3 min on 16 vCPUs (AMD EPYC).", "r²SCAN+U single point with Berry-phase polarisation, 31 runs (24 atoms, 6×6×6 k-mesh, spin-polarised): 24 s to 2.0 min each on 16 vCPUs, summing to 30 min.", "HSE06 single point (24 atoms, 24 k-points, spin-polarised): 46 s on 16 vCPUs (AMD EPYC).", "HSE06 DFPT permittivity and Born charges with their ground state (24 atoms, 24 k-points, further k-points of its own for the field's response, spin-polarised): 3.3 min on 32 vCPUs (AMD EPYC).", "PBEsol+U single point (24 atoms, 32 k-points, spin-polarised): 18 s on 4 vCPUs (AMD EPYC).", "PBEsol+U single point (24 atoms, 189 k-points, spin-polarised): 20 s on 16 vCPUs (AMD EPYC).", "PBEsol+U relaxation (24 atoms, 32 k-points, spin-polarised, 7 steps): 17 s on 16 vCPUs (AMD EPYC).", "PBEsol+U single point with band energies, 2 runs (24 atoms, 189 k-points, spin-polarised): 24 s (bands at 22 k-points) and 33 s (bands at 44 k-points) on 16 vCPUs (AMD EPYC).", "PBEsol+U DFPT Γ-point phonons, permittivity and Born charges with their ground state (24 atoms, 48 k-points, further k-points of its own for the field's response, spin-polarised): 2.0 min on 16 vCPUs (AMD EPYC).", "Together these used 12 vCPU-hours."]}}